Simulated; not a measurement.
{"material": "amorphous Si₅₄Al₄₆ oxynitride with 26% N", "family": "silicate glasses and oxynitrides", "design": {"base": "Al", "second": "Si", "second_percent": 54, "third": null, "third_percent": 0, "fourth": null, "fourth_percent": 0, "nitrogen": 26}, "nominal_atomic_percent": {"Al": 17.92, "N": 15.87, "O": 45.17, "Si": 21.04}, "method": "The learned potential PET-MAD-S 1.6 cooled 6 melts of about 100 atoms (starting temperature 3700 to 4200 K) at 82 to 93 K/ps, with its pressure corrected to DFT's, to 45% of their starting temperature, and then to 300 K in a few ps. r²SCAN+rVV10 then relaxed each glass's atoms and volume at 0 K. Springs kept the hot anions from pairing. So fast a quench leaves more disorder than a real glass has, and the composition may really crystallise or unmix. VASP then calculated the cells in r²SCAN+rVV10 at one k-point, without spin. A cell counts as relaxed if no force is over 0.15 eV/Å. A learned potential proposes how the ions follow a strain or a field, and directions in which it slides are pinned. That can leave one cell's modulus a fifth too high. The moduli are Voigt's averages, an upper bound. Neighbours are counted within 1.32 times the cation's usual distance to its three nearest anions, and their means are over the cations. The mean bond length averages each kind of bond's median. The formation energy is from the elements' crystals and molecules, whose runs had their own cutoff and k-meshes, with no correction. The electrons' responses are plain r²SCAN's. The spectrum is of independent electrons on a finer mesh, with the empty bands raised by HSE06's shift. Tauc's line is fitted where α is 30,000 to 200,000 per cm, and no gap is given where it ends well below the cells' lowest transitions. The index is at 633 nm, from ε∞ in a finite field, with that spectrum's dispersion.", "check_against_measurements": {"summary": "Against measurements on dense films and bulk glasses of oxides and oxynitrides, this method's mean error, and its root-mean-square error in a change, were: density 1% low and 5% (45 cases); Young's modulus 18% low and 21% (29 cases); index 1% high and 3% (34 cases); dielectric constant κ 3% low and 37% (76 cases); Tauc gap 13% low and 23% (31 cases, and 1 with no value). Over amorphous materials of all sorts, they were 1% high and 2% for 50 bond lengths, and 1% high and 13% for 53 coordination numbers. No formation energy or thermal conductivity was compared.", "properties": {"density": {"bar": "met", "least_change_taken_as_resolved": "12%"}, "Young's modulus": {"bar": "missed, with an error in a change of 21% (23% among films), against a bar of 11% and 64% for predicting no change", "least_change_taken_as_resolved": "26%"}, "refractive index": {"bar": "missed, with an error in a change of 4.1% among films, against a bar of 3.5% and 19% for predicting no change", "least_change_taken_as_resolved": "7%"}, "dielectric constant κ": {"bar": "missed, with an error in a change of 37% (45% among films), against a bar of 15% and 90% for predicting no change", "least_change_taken_as_resolved": "57%"}, "Tauc gap": {"bar": "missed, with an error in a change of 23%, against a bar of 9% and 39% for predicting no change", "least_change_taken_as_resolved": "26%"}, "mean bond length": {"bar": "missed, with an error in a change of 2.7% among films, against a bar of 2% and 22% for predicting no change", "least_change_taken_as_resolved": "4%"}, "mean coordination number": {"bar": "missed, with an error in a change of 13% (15% among films), against a bar of 10% and 69% for predicting no change", "least_change_taken_as_resolved": "17%"}}}, "density_g_per_cm3": {"mean": 2.791, "standard_error": 0.054, "cells": 6}, "youngs_modulus_gpa": {"mean": 140.535, "standard_error": 7.365, "cells": 6}, "refractive_index": {"mean": 1.685, "standard_error": 0.013, "cells": 4}, "static_dielectric_constant": {"mean": 6.677, "standard_error": 0.275, "cells": 4}, "tauc_gap_ev": {"mean": 5.532, "standard_error": 0.047, "cells": 4}, "mean_coordination": {"mean": 4.145, "standard_error": 0.02, "cells": 6}, "mean_bond_length_angstrom": {"mean": 1.741, "standard_error": 0.003, "cells": 6}, "formation_energy_ev_per_atom": {"mean": -2.497, "standard_error": 0.007, "cells": 6}, "reuss_lower_bound_on_youngs_modulus_gpa": 134.27, "neighbours": {"Al": {"N": {"number": 1.213, "median_distance_angstrom": 1.858}, "O": {"number": 3.074, "median_distance_angstrom": 1.815}}, "N": {"Al": {"number": 1.365, "median_distance_angstrom": 1.858}, "Si": {"number": 1.844, "median_distance_angstrom": 1.717}}, "O": {"Al": {"number": 1.221, "median_distance_angstrom": 1.815}, "Si": {"number": 1.228, "median_distance_angstrom": 1.635}}, "Si": {"N": {"number": 1.394, "median_distance_angstrom": 1.717}, "O": {"number": 2.63, "median_distance_angstrom": 1.635}}}, "spectrum": {"note": "Near and below the gap it includes the defect states that so fast a quench leaves.", "photon_energy_ev": [4.5, 5.0, 5.5, 6.0, 6.5, 7.0, 7.5, 8.0, 8.5], "epsilon_2": [0.003, 0.014, 0.045, 0.101, 0.218, 0.411, 0.709, 1.035, 1.386]}, "notes_on_the_results": {"remarks": ["HSE06's highest filled and lowest empty levels at Γ, which may be a defect's, lie 4.56, 4.57, 4.57, 5.16 eV apart in the cells. It puts the six levels on each side of the gap 0.98 eV further apart, on average, than r²SCAN does.", "Tauc's line is fitted to the cells' mean r²SCAN spectrum of independent electrons, raised by that much, where α is 30,000 to 200,000 cm⁻¹. α first reaches 10,000 cm⁻¹ at 5.75 eV and 100,000 cm⁻¹ at 7.30 eV.", "The cells' own indices are 1.683, 1.722, 1.668, 1.666, and those cells' mean density is 2.753 g/cm³."]}, "run_times": ["melt and quench on the learned potential PET-MAD-S 1.6 (with VASP's single points, to correct its pressure), 6 runs (100 to 103 atoms): 3,263 to 7,128 s each on 4 vCPUs (AMD EPYC, Intel Xeon).", "r²SCAN+rVV10 relaxation in VASP, 6 runs (100 to 103 atoms): 221 to 487 s each on 16 vCPUs (AMD EPYC, Intel Xeon).", "r²SCAN response to a field in VASP, 4 runs (100 to 103 atoms): 627 to 1,031 s each on 16 vCPUs (AMD EPYC, Intel Xeon).", "r²SCAN+rVV10 force constants in VASP, 4 runs (100 to 103 atoms): 520 to 682 s each on 16 vCPUs (AMD EPYC, Intel Xeon).", "r²SCAN+rVV10 elastic constants in VASP, 6 runs (100 to 103 atoms): 631 to 1,048 s each on 16 vCPUs (AMD EPYC, Intel Xeon).", "HSE06 levels in VASP, 4 runs (100 to 103 atoms): 88 to 183 s each on 16 vCPUs (AMD EPYC, Intel Xeon).", "r²SCAN optical spectrum in VASP, 4 runs (100 to 103 atoms): 240 to 565 s each on 16 vCPUs (AMD EPYC, Intel Xeon)."]}